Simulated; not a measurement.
{"formula": "MgZrZn3", "space_group": "Cmcm", "property": "optical response and colour of a metal", "method": {"name": "r²SCAN", "program": "dft", "known_error": "In our tests on 21 metals, its reflectance near 633 nm missed the measured one by 4 percentage points in the median, but by 19 to 28 in copper, TiN and AuAl₂, and in an earlier test by 38 in VN."}, "notes": ["The spectrum is that of independent particles, without local fields or spin–orbit coupling. The free electrons' damping isn't calculated, but taken as 0.1 eV. The transitions between bands are smeared by 0.1 eV, and their lifetimes, which would smooth peaks and dips, are left out.", "A reflectance is a flat surface's at normal incidence, and the colour is that of its mirror reflection in daylight. They and ε are means over polarisations. The film is free-standing and has that mean ε, and the sunlight is AM1.5G. The sphere is far smaller than the wavelength, and a value for a range is a mean over photon energy.", "The lowest plasmon is taken as the first energy at which ε₁ rises through zero with an ε₂ under 2, or under 5 if that zero is sharp. The strongest peak of energy loss can lie far higher. Over 8 eV ε₁ often grazes zero, so the plasmon can be many eV wide, and another zero could have counted. Its energy hasn't been tested against measurement."], "structure": {"cell": {"a": 3.186, "b": 25.165, "c": 4.319}, "sites": [["Mg", "4c", 0, 0.2145, 0.25], ["Zr", "4c", 0, 0.9279, 0.25], ["Zn", "4c", 0, 0.3275, 0.25], ["Zn", "4c", 0, 0.5244, 0.25], ["Zn", "4c", 0, 0.6221, 0.25]], "relaxed_in": "r²SCAN", "starting_structure": "a calculated one from the Alexandria database"}, "values": {"unscreened_plasma_energy_of_free_electrons_eV": 3.78, "least_unscreened_plasma_energy_over_polarisations_eV": 2.37, "polarisation_of_plasmon_and_onset": "along a", "lowest_plasmon_eV": 14.17, "interband_onset_eV": null, "reflectance_percent": {"450 nm": 59, "550 nm": 57, "633 nm": 60, "650 nm": 60}, "permittivity_at_633_nm": {"ε1": -3.8, "ε2": 23}, "interband_ε2": {"0.5 eV": 76, "0.75 eV": 50, "1 eV": 39, "1.25 eV": 35, "1.5 eV": 27, "2 eV": 22, "3 eV": 15, "5 eV": 7.0}, "plasmonic_quality_−ε1/ε2_at_633_nm": 0.16, "colour_CIELAB": {"L*": 81, "a*": 0, "b*": -1, "C*": 1}, "sunlight_absorbed_by_an_opaque_piece_percent": 38, "daylight_through_a_10_nm_film_percent": 20, "width_of_hyperbolic_range_eV": 0.0, "absorption_of_a_small_sphere_in_water_um2_per_um3": {"400 to 700 nm": 14, "700 to 1350 nm": 4.4}, "mean_interband_ε2_from_800_to_2500_nm": 43}, "ground_state": {"method": "r²SCAN", "program": "dft", "energy_above_hull_meV_per_atom": 44, "magnetic_order": "none"}, "notes_on_the_results": {"notes": ["The free electrons' plasma energy is 3.78 eV (4.9 along a, 2.4 along b and 3.6 along c). The plasmon is given for light polarised along a, where the crystal conducts best. With the transitions between bands, the lowest plasmon lies at 14.17 eV, where that polarisation's ε₁ rises through zero and ε₂, with the free electrons' part, is 0.40.", "For light polarised along a, the ε₂ of the transitions between bands is already over 1 at 0.3 eV, the lowest energy that is looked at, so no onset is given. A clear window, in which it stays under 1 just above the plasmon, is looked for only where the plasmon lies under 5 eV.", "At 633 nm, by axis, ε is −9.5 + 21i along a, −2.4 + 24i along b and 0.52 + 25i along c. Depending on the polarisation, it reflects 64% along a, 58% along b and 57% along c, a contrast of 8 points by the unrounded values.", "The absorption of a small sphere of it in water has no strong, clear peak between 0.5 and 5 eV, but rises to 72 μm² per μm³ by 5 eV. The sphere's plasmon needs ε₁ near −3.5 and a small ε₂.", "From 0.3 eV, the lowest energy that is looked at, to 2.53 eV, ε₁ is negative for one polarisation and positive for another. But to count as hyperbolic it has to be larger in size than ε₂ in both, and no such range is 0.05 eV wide. Within that stretch it comes nearest at 0.99 eV, where ε is −30 + 41i along a, 19 + 45i along b and 0.45 + 35i along c."]}, "run_times": {"this_property": ["r²SCAN single point with independent-particle optics (10 atoms, 450 k-points, 124 bands, k·p interpolation between the k-points): 2.3 min on 4 vCPUs (AMD EPYC)."]}}